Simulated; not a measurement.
{"formula": "Sr2La4Sb3N2", "space_group": "I4/mmm", "property": "Mössbauer parameters", "of": {"nucleus": "121Sb"}, "method": {"name": "r²SCAN+rVV10", "program": "dft", "known_error": "In our tests its isomer shifts missed 16 measured ones by 0.5 mm/s on average, and its quadrupole couplings missed 83 measured ones of various elements, three of them Sb's, by 10% in the median."}, "notes": ["The parameters are for atoms at rest. Velocities are for the γ ray of 37.13 keV. The coupling is eQVzz, for the ground level's tabulated quadrupole moment Q of −543 mb (Stone, IAEA, INDC(NDS)-0833, 2021). A site's number counts its element's sites in the structure's order.", "The isomer shift is against InSb, from the density at the nucleus by a straight line that is fitted to the measured shifts of 16 sites. In our tests that line put InSb itself at +0.47 mm/s, and not at zero. How well it ranks similar crystals hasn't been tested.", "Spin–orbit coupling is left out, which can move the gradients at and beside Sb. In our tests it moved some heavy elements' by next to nothing, and Bi's in Bi₂Se₃ by over half."], "caution": "Some of these results are doubtful; see the notes after them.", "values": {"sites": {"Sb1": {"isomer_shift_mm_per_s": 1.49, "quadrupole_coupling_mm_per_s": -2.14, "Vzz_1e21_V_per_m2": 4.89, "asymmetry": 0, "Vzz_axis": "along c"}, "Sb2": {"isomer_shift_mm_per_s": 1.48, "quadrupole_coupling_mm_per_s": -0.13}}, "mean_isomer_shift_mm_per_s": 1.49}, "structure": {"cell": {"a": 4.957, "c": 26.45}, "sites": [["Sr", "4e", 0, 0, 0.3033], ["La", "8g", 0, 0.5, 0.085], ["Sb", "2a", 0, 0, 0], ["Sb", "4e", 0, 0, 0.1748], ["N", "4e", 0, 0, 0.4007]], "relaxed_in": "r²SCAN+rVV10", "starting_structure": "a calculated one from the Alexandria database"}, "ground_state": {"method": "r²SCAN+rVV10", "program": "dft", "energy_above_hull_meV_per_atom": 53, "magnetic_order": "none"}, "notes_on_the_results": {"notes": ["At Sb2, a coarser mesh of k-points changes the quadrupole coupling by 0.05 mm/s.", "So its gradient, in 10²¹ V/m², isn't given as a value: Vzz = +0.30 along c (towards a neighbouring Sr) and η = 0.", "By Löwdin's projections, Sb1's valence shell holds 1.51 s and 3.94 p electrons, of which the p orbital along the axis of Vzz holds 1.23 electrons, and the two across it 1.35 each on average; Sb2's valence shell holds 1.50 s and 3.99 p electrons, of which the p orbital along the axis of Vzz holds 1.32 electrons, and the two across it 1.33 each on average. These counts move charge from anions to cations, so they compare only between sites with like neighbours, and to about 0.03 electron. In our tests an imbalance of under 0.2 electron followed the gradient poorly. In a few test crystals an s electron was worth about −19 mm/s of shift, and a p electron +1."]}, "run_times": {"this_property": ["r²SCAN+rVV10 single point with electric field gradients (11 atoms, 675 k-points): 16 s on 16 vCPUs (AMD EPYC).", "r²SCAN+rVV10 single point with electric field gradients (11 atoms, 288 k-points): 40 s on 4 vCPUs (AMD EPYC).", "r²SCAN+rVV10 single point (11 atoms, 288 k-points): 45 s on 4 vCPUs (AMD EPYC).", "Together these used 9.9 vCPU-minutes."]}}